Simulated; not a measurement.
{"property": "binding energies and charge levels of a defect pair", "host": "silicon", "formula": "Si", "space_group": "Fd-3m", "defect": "Se on a site of Si next to Zn on a site of Si", "symbol": "Se_Si–Zn_Si", "method": "The defects' values and the gaps are calculated by DFT, and not measured. The main ones are the hybrid HSE06's, with r²SCAN's beside them where those were obtained. The program is the DFT code, a plane-wave PAW code, at 420 eV, with one mean-value k-point in each supercell. In every functional the cell is held at r²SCAN's lattice, and the host's sites and the distances between them are r²SCAN's. At each charge r²SCAN relaxed many starts in the small cell (sites, bonds made or broken, spins and random moves), and the best of those in the main cell. HSE06 then relaxed the best few at the charges that might be stable, with further starts where a carrier might settle on one atom. In the main cell the lowest states' energies add r²SCAN's change from that k-point to a 2×2×2 mesh. Charged cells have Kumagai and Oba's correction (Phys. Rev. B 89, 195205), by our own code, with the static permittivity. Band edges are the perfect crystal's in the same functional, a hybrid's from a coarse mesh plus r²SCAN's change to a fine one, and they aren't shifted to the measured gap. As a check of the size, r²SCAN's lowest structures were relaxed again in the large cell. There is no spin–orbit coupling, dispersion term or vibrational energy. Each run's spin is collinear and fixed. Open shells with no net spin were tried only on dangling bonds in a covalent crystal, or where some moments had turned over by themselves. Holes on separate anions were mostly tried only with parallel spins, so their net spin is undecided.", "known_error": "Against 60 measured levels of pairs, most of them in Si and none a deep one in an oxide, this method's HSE06 missed by 0.09 eV on average and by at most 0.42, so close levels or spins may be in the wrong order, and 14 of the 60 came out metastable or at or beyond a band's edge. Against 18 measured binding energies HSE06 missed by 0.21 eV on average and by at most 0.74, nearly always binding too strongly. Other functionals' values weren't checked against measurements. Levels in wide-gap oxides and nitrides are probably less sure, since they move with the share of exact exchange. The large cell moved about 95% of r²SCAN's levels and bindings by 0.09 eV or less, though it tends to move a layered host's further. Searching 61 defects again, with three times the random moves, found a lower state in HSE06 for 5 of them, by 0.2 to 0.5 eV, and at 7 of 183 stable charges.", "definitions": "The two parts are nearest neighbours of their kinds of site, and an interstitial lies beside its partner or on an atom beside it. A binding energy is the separate parts' energy less the pair's, so it's positive where they attract. At a fixed charge the parts share it in the cheapest way that their counted states allow, which may leave a hole (h⁺) or an electron (e⁻) to the crystal. At a given Fermi level each has its own stable charge, and electrons come and go at that level. A neutral defect is the lowest of its neutral state and its charged ones with their carriers given to the crystal, at the band's edge or self-trapped. Each charge has the lowest sites, shape and spin that were found for it, so a level may join states on unlike sites. Levels are thermodynamic. Stable charges, structures and unlabelled values are HSE06's. A level at or just beyond an edge is of a localised state, and may lie inside the real gap, above all where HSE06's is too narrow. Another functional's values are for the same charges, from its own valence band, and may lie outside its own gap. They're left out where no such state was obtained in it, or its lowest isn't counted. A state isn't counted if a carrier has over 30% of its weight spread on the far half of the atoms, so shallow, hydrogen-like levels are missing, and such a donor or acceptor shows as charged across the gap. Nor is one in which the host breaks down at an extreme charge, by joining its anions with more holes than the parts bring or by further atoms leaving their sites, though most that have a milder charge's shape do count, as do most pairs with v_O at +2. Such states weren't searched in full. A state's energy is its cell's less the perfect cell's, with its electrons exchanged at the valence band's top and no reservoir for its atoms. Its nearest atoms are in Å from its middle. An atom's moment is the spin in its share of the cell, which can be a neighbour's dangling bond's. A small v is a vacancy.", "notes_with_values_in_HSE06_unless_they_name_another_method": ["Some of these results are doubtful; see the notes after them."], "band_gap_eV": {"HSE06": 1.14, "r2SCAN": 0.77}, "binding_energies": {"at_fixed_charge": [{"reaction": "Se_Si(+2) + Zn_Si(-1) → Se_Si–Zn_Si(+1)", "binding_eV": {"HSE06": 1.92, "r2SCAN": 1.89, "r2SCAN_in_the_large_cell": 1.9}}, {"reaction": "Se_Si(+1) + Zn_Si(-1) → Se_Si–Zn_Si(0)", "binding_eV": {"HSE06": 2.42, "r2SCAN": 2.18, "r2SCAN_in_the_large_cell": 2.16}}], "by_fermi_level_in_HSE06": [{"fermi_level": "the valence band's top", "reaction": "Se_Si(+2) + Zn_Si(0) + e⁻ → Se_Si–Zn_Si(+1)", "binding_eV": {"HSE06": 1.61}}, {"fermi_level": "mid-gap", "reaction": "Se_Si(+1) + Zn_Si(-1) → Se_Si–Zn_Si(0)", "binding_eV": {"HSE06": 2.42}}, {"fermi_level": "the conduction band's bottom", "reaction": "Se_Si(0) + Zn_Si(-2) → Se_Si–Zn_Si(0) + 2 e⁻", "binding_eV": {"HSE06": 1.66}}], "between_neutral_defects_in_HSE06": {"binding_eV": {"HSE06": 3.01}, "with_their_carriers_in_the_crystal": []}, "further_apart_in_r2SCAN": {"charge": 0, "about": "Some pairings beyond nearest neighbours, on the nearest pair's kinds of site, each relaxed once at its spin, with no search. A negative energy means that it's bound more strongly.", "pairings": [{"sites_apart_Å": 3.85, "energy_above_the_nearest_pair_eV": {"r2SCAN": 1.12}}, {"sites_apart_Å": 4.52, "energy_above_the_nearest_pair_eV": {"r2SCAN": 1.34}}, {"sites_apart_Å": 5.45, "energy_above_the_nearest_pair_eV": {"r2SCAN": 1.5}}]}}, "stable_charges_in_HSE06": [1, 0], "charge_transition_levels": [{"transition": "(+1/0)", "above_valence_band_eV": {"HSE06": 0.04, "r2SCAN": -0.07, "r2SCAN_in_the_large_cell": -0.04}, "below_conduction_band_in_HSE06_eV": 1.1}], "levels_at_or_just_beyond_an_edge_in_HSE06": [{"transition": "(0/-1)", "above_valence_band_eV": {"HSE06": 1.23, "r2SCAN": 0.9, "r2SCAN_in_the_large_cell": 0.86}, "below_conduction_band_in_HSE06_eV": -0.09}], "parts_alone": {"Se_Si": {"stable_charges_in_HSE06": [2, 1, 0], "charge_transition_levels": [{"transition": "(+2/+1)", "above_valence_band_eV": {"HSE06": 0.54, "r2SCAN": 0.22, "r2SCAN_in_the_large_cell": 0.22}, "below_conduction_band_in_HSE06_eV": 0.61}, {"transition": "(+1/0)", "above_valence_band_eV": {"HSE06": 0.9, "r2SCAN": 0.58, "r2SCAN_in_the_large_cell": 0.57}, "below_conduction_band_in_HSE06_eV": 0.24}]}, "Zn_Si": {"stable_charges_in_HSE06": [0, -1, -2], "charge_transition_levels": [{"transition": "(0/-1)", "above_valence_band_eV": {"HSE06": 0.32, "r2SCAN": 0.18, "r2SCAN_in_the_large_cell": 0.2}, "below_conduction_band_in_HSE06_eV": 0.83}, {"transition": "(-1/-2)", "above_valence_band_eV": {"HSE06": 0.63, "r2SCAN": 0.45, "r2SCAN_in_the_large_cell": 0.46}, "below_conduction_band_in_HSE06_eV": 0.52}], "levels_at_or_just_beyond_an_edge_in_HSE06": [{"transition": "(+1/0)", "above_valence_band_eV": {"HSE06": 0.01, "r2SCAN": -0.06, "r2SCAN_in_the_large_cell": -0.04}, "below_conduction_band_in_HSE06_eV": 1.14}]}}, "states": [{"method": "HSE06", "charge": 2, "stable_for_fermi_levels_eV": null, "net_spin_μB": 0, "structure": "One Se lies on a 4-fold site of Si, with 3 Si at 2.45 to 2.46 Å and 1 Zn at 2.60 Å. One Zn lies on a 4-fold site of Si, with 3 Si at 2.35 to 2.52 Å and 1 Se at 2.60 Å. Those two atoms are 2.60 Å apart.", "energy_eV": {"HSE06": -7515.617}, "of_which_Kumagai_Oba_correction_eV": 0.39}, {"method": "HSE06, with r²SCAN's change to the finer mesh in its energy", "charge": 1, "stable_for_fermi_levels_eV": [0.0, 0.04], "net_spin_μB": 1, "structure": "One Zn lies on a 4-fold site of Si, with 3 Si at 2.33 to 2.42 Å and 1 Se at 2.61 Å. One Se lies on a 4-fold site of Si, with 3 Si at 2.44 to 2.45 Å and 1 Zn at 2.61 Å. Those two atoms are 2.61 Å apart. Its largest moments, in μB, are 0.18 on Si, 0.16 on Si and 0.13 on Zn.", "energy_eV": {"HSE06": -7515.791}, "of_which_Kumagai_Oba_correction_eV": 0.12, "nearest_atoms": ["Zn 0.76 -0.73 -0.77", "Se -0.76 0.73 0.77", "Si 2.05 0.74 -2.04", "Si -0.75 -2.13 -2.01", "Si 2.02 -2.13 0.75", "Si -2.15 -0.72 2.16", "Si 0.69 2.13 2.15", "Si -2.15 2.13 -0.69"]}, {"method": "HSE06, with r²SCAN's change to the finer mesh in its energy", "charge": 0, "stable_for_fermi_levels_eV": [0.04, 1.14], "net_spin_μB": 0, "structure": "One Se lies on a 4-fold site of Si, with 3 Si at 2.44 Å and 1 Zn at 2.63 Å. One Zn lies on a 4-fold site of Si, with 3 Si at 2.34 Å and 1 Se at 2.63 Å. Those two atoms are 2.63 Å apart.", "energy_eV": {"HSE06": -7515.75}, "of_which_Kumagai_Oba_correction_eV": 0, "nearest_atoms": ["Se -0.76 0.76 0.76", "Zn 0.76 -0.76 -0.76", "Si 2.03 -2.02 0.75", "Si -0.75 -2.02 -2.03", "Si 2.02 0.75 -2.02", "Si -2.14 2.15 -0.69", "Si 0.69 2.15 2.14", "Si -2.15 -0.69 2.15"]}, {"method": "HSE06, with r²SCAN's change to the finer mesh in its energy", "charge": -1, "stable_for_fermi_levels_eV": null, "net_spin_μB": 1, "structure": "One Se lies on a 4-fold site of Si, with 3 Si at 2.46 Å and 1 Zn at 2.60 Å. One Zn lies on a 4-fold site of Si, with 3 Si at 2.35 Å and 1 Se at 2.60 Å. Those two atoms are 2.60 Å apart. Its largest moments, in μB, are 0.11 on Si, 0.10 on Si and 0.10 on Si.", "energy_eV": {"HSE06": -7514.518}, "of_which_Kumagai_Oba_correction_eV": 0.063}, {"method": "HSE06, with r²SCAN's change to the finer mesh in its energy", "charge": -2, "stable_for_fermi_levels_eV": null, "net_spin_μB": 0, "structure": "One Se lies on a 4-fold site of Si, with 3 Si at 2.47 to 2.48 Å and 1 Zn at 2.60 Å. One Zn lies on a 4-fold site of Si, with 3 Si at 2.35 Å and 1 Se at 2.60 Å. Those two atoms are 2.60 Å apart.", "energy_eV": {"HSE06": -7513.046}, "of_which_Kumagai_Oba_correction_eV": 0.295}], "search": {"charges_tried": [-2, -1, 0, 1, 2, 3, 4], "r2SCAN_relaxations_in_the_small_cell": 247, "r2SCAN_relaxations_in_the_main_cell": 8, "HSE06_relaxations": 5}, "host_crystal": {"lattice": "relaxed in r²SCAN", "primitive_cell_Å": ["0.0000 2.7221 -2.7221", "-2.7221 -2.7221 0.0000", "0.0000 2.7221 2.7221"], "atoms_Å": ["Si -2.0415 0.6805 -2.0416", "Si -0.6805 2.0416 2.0416"], "static_permittivity_in_r2SCAN_xx_yy_zz": [11.7, 11.7, 11.7], "supercells": {"small": {"atoms": 64, "nearest_image_Å": 10.9}, "main": {"atoms": 216, "nearest_image_Å": 16.3, "matrix": [[-3, -6, -3], [-3, 0, 3], [-3, 0, -3]], "k_point": [0.23, -0.23, -0.25]}, "large": {"atoms": 512, "nearest_image_Å": 21.8}}}, "notes_on_the_results": {"notes_with_values_in_HSE06_unless_they_name_another_method": ["Zn_Si(+1) has another spin within 0.1 eV, so its spin is undecided."]}, "run_times": ["search of many r²SCAN relaxations, four at a time, in the small cell, 11 runs (64 atoms): 395 to 748 s each on 16 vCPUs (AMD EPYC, Intel Xeon).", "r²SCAN relaxation, in the main cell, 12 runs: 70 to 269 s each on 8 vCPUs (AMD EPYC, Intel Xeon).", "HSE06 band edges, in the primitive cell (2 atoms): 7 s on 32 vCPUs (AMD EPYC).", "r²SCAN band edges, in the primitive cell, 2 runs (2 atoms): 6 to 14 s each on 32 vCPUs (AMD EPYC).", "HSE06 relaxation, in the main cell, 6 runs: 7 to 17 s each on one H100.", "r²SCAN single point, in the main cell on 2×2×2 k-points, 14 runs: 87 to 387 s each on 16 vCPUs (AMD EPYC, Intel Xeon).", "r²SCAN single point, in the main cell, 5 runs: 58 to 153 s each on 8 vCPUs (AMD EPYC).", "r²SCAN relaxation, in the large cell: 113 s on 32 vCPUs (AMD EPYC).", "r²SCAN relaxation, in the large cell, 3 runs: 10 to 19 s each on one H100."]}